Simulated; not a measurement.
{"formula": "CuSnSbSe3", "space_group": "P2_1/m", "property": "refractive index and optical absorption", "method": {"name": "r²SCAN+rVV10 by independent particles, moved to HSE06's gap, without excitons, local fields, phonons or spin–orbit coupling", "program": "dft", "known_error": "In our tests on 54 crystals with direct gaps over 1.2 eV, it missed the refractive index measured below the gap by 3% on average, while Abbe numbers were about a quarter too high, and absorption near the edge was often only half the measured."}, "notes": ["If p, d or f levels of Sb form a band edge, spin–orbit coupling mixes them, which can shrink the spread between polarisations.", "The onsets share the error of HSE06's gap. In our tests on 80 compounds of Cu or Ag, HSE06 missed the measured gap by 0.35 eV on average, and was usually too narrow.", "Coordinates of k are in the reciprocal axes of the conventional cell.", "The remaining notes are on the crystal's structure and ground state.", "r²SCAN+rVV10 puts Cu's and Ag's filled d levels too high, so such a compound's gap is typically 0.6 to 1.1 eV too narrow, and can close."], "caution": "Some of these results are doubtful; see the notes after them.", "values": {"refractive_index_at_long_wavelengths": 4.76, "electronic_permittivity": 22.7, "refractive_index_at_589_nm": 4.57, "refractive_index_at_589_nm_by_polarisation": {"along b": 5.0, "perpendicular to the bc plane": 4.39, "along c": 4.38}, "birefringence_at_long_wavelengths": 0.951, "birefringence_at_589_nm": 0.621, "abbe_number": null, "onset_of_direct_absorption_at_1_per_μm_eV": 0.86, "onset_above_band_gap_eV": 0.16, "onset_of_direct_absorption_at_10_per_μm_eV": 1.25, "direct_absorption_at_589_nm_per_μm": 76, "efficiency_of_an_ideal_solar_cell_0.5_μm_thick_by_direct_absorption_percent": 20.1}, "structure": {"cell": {"a": 8.389, "b": 4.002, "c": 8.897, "beta": 100.42}, "sites": [["Cu", "2e", 0.0664, 0.25, 0.0781], ["Sn", "2e", 0.1856, 0.25, 0.7679], ["Sb", "2e", 0.6731, 0.25, 0.6396], ["Se", "2e", 0.0996, 0.25, 0.362], ["Se", "2e", 0.5833, 0.25, 0.3305], ["Se", "2e", 0.7689, 0.25, 0.986]], "relaxed_in": "r²SCAN+rVV10", "starting_structure": "a calculated one from the Alexandria database"}, "ground_state": {"method": "r²SCAN+rVV10", "program": "dft", "energy_above_hull_meV_per_atom": 76, "magnetic_order": "none"}, "notes_on_the_results": {"notes": ["Every transition is moved up by 0.17 eV, which makes the least direct gap 0.84 eV, as in HSE06. The band gap in HSE06 is 0.70 eV, and without phonons nothing is absorbed between the two.", "The transition across r²SCAN+rVV10's least direct gap, at a point near k = (0.11, 0.02, −0.2), is allowed: its Kane energy 2|p|²/m is 1.08 eV, as a mean over polarisations.", "Some polarisation reaches 1 per μm at 0.84 eV, and at 1.01 eV all of them do, a spread of 0.17 eV. The first polarisation lies at 10° from a and the last at 4° from c, 74° apart.", "Up to 8 eV, the mean ε₂, smoothed by 0.1 eV, has a peak of 34 at 1.9 eV.", "Light of 589 nm lies above the direct gap, so the index there is the real part of a complex one, which we haven't tested and which can change fast with the wavelength. The mean index doesn't rise from 656 nm to 486, where it is 5.24 and 3.41, so it has no Abbe number.", "Sunlight (AM1.5G) offers 60.7 mA/cm² above the band gap of 0.70 eV, of which a film 500 nm thick on a mirror, with no reflection at its front, absorbs 51.8 by direct transitions. With only the radiative loss of a perfect absorber with that gap, a film's efficiency would be 20.1%.", "Spin–orbit coupling, which is left out, narrows the least direct gap by 0.07 eV, and may move the onsets by as much."]}, "run_times": {"this_property": ["HSE06 single point with band energies (12 atoms, 70 k-points, bands at 13 k-points): 51 s on 16 vCPUs (AMD EPYC).", "HSE06 single point (12 atoms, 70 k-points): 30 s on 16 vCPUs (AMD EPYC).", "r²SCAN+rVV10 single point with independent-particle optics (12 atoms, 120 k-points, 151 bands, k·p interpolation between the k-points): 49 s on 16 vCPUs (AMD EPYC).", "r²SCAN+rVV10 single point with independent-particle optics (12 atoms, 120 k-points, 1 k-point for the optics, 19 empty bands): 23 s on 16 vCPUs (AMD EPYC).", "Together these used 41 vCPU-minutes."]}}